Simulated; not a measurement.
{"formula": "Ca2BeN2", "space_group": "I4/mmm", "property": "spin–orbit splittings at the band edges", "method": {"name": "r²SCAN with spin–orbit coupling", "program": "dft", "known_error": "In our tests on 11 semiconductors with no atom heavier than tellurium, r²SCAN's split-off energies were typically 5% under the measured ones (in Carrier and Wei, arXiv:cond-mat/0403409), while its gaps are usually too narrow, and its spin splittings have had only one test against measurement (Sakano et al., arXiv:1205.3005)."}, "notes": ["The bands, and so the gap, were made self-consistent with spin–orbit coupling, with no atom moved.", "The crystal has an inversion, which with time reversal keeps every level twofold, so no band's spins are split.", "Coordinates of k are in the reciprocal axes of the conventional cell.", "The remaining notes are on the crystal's structure and ground state.", "The gap in r²SCAN is typically 20 to 30% too narrow, by our tests."], "structure": {"cell": {"a": 3.544, "c": 11.504}, "sites": [["Ca", "4e", 0, 0, 0.3442], ["Be", "2a", 0, 0, 0], ["N", "4e", 0, 0, 0.1334]], "relaxed_in": "r²SCAN", "starting_structure": "a calculated one, made by putting other elements into a structure from the Materials Project or the Crystallography Open Database and relaxing it with the learned potential PET-OMat"}, "values": {"r²SCAN_gap_without_the_coupling_eV": 1.47, "r²SCAN_gap_with_the_coupling_eV": 1.46, "valence_top_at": "zone-boundary point k = (0, 0, 1)", "conduction_bottom_at": "Γ", "valence_spin_splitting_meV": 0, "valence_spin_splitting_coefficient_α_eV_Å": 0, "conduction_spin_splitting_meV": 0, "conduction_spin_splitting_coefficient_α_eV_Å": 0}, "ground_state": {"method": "r²SCAN", "program": "dft", "energy_above_hull_meV_per_atom": 0, "magnetic_order": "none"}, "notes_on_the_results": {"notes": ["Without the coupling, neither edge is a threefold level that lies clear of the other bands, so no split-off energy is given."]}, "run_times": {"this_property": ["r²SCAN+SOC single point with band energies (5 atoms, 147 k-points, with a search for the band edges over many further k-points): 6 s on 16 vCPUs (AMD EPYC)."]}}